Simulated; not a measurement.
{"formula": "MoRh6Pt2", "space_group": "C2/m", "property": "relaxed structure and formation energy", "method": {"name": "r²SCAN", "program": "dft", "known_error": "On alloys and other crystals with few anions or none in our tests, it missed measured formation enthalpies by 0.05 eV per atom and volumes by 1.5% on average. Its competing phases and elements may have used any of our builds. Put on one zero, their energies agreed within 0.13 meV per atom in nine of ten, but about one magnetic run in fifty ended in another state."}, "notes": ["A learned potential took the relaxation's first steps, and DFT finished it. No distortion of lower symmetry was looked for, except any that an order of spins or orbitals brings, so the crystal may be unstable against one.", "The values with spin–orbit coupling rest on a further run, with no atom moved. All the others leave it out.", "The hull is built from a list of measured and predicted phases of these elements, in the same method. Most of those were relaxed by a learned potential and then loosely by DFT, which in a few left the potential's cell as it was.", "In our tests the cohesive energies of 22 transition metals missed by 0.4 eV per atom on average, and a compound carries its elements' errors in proportion.", "The states at the Fermi level are averaged over about 0.1 eV.", "A label such as Rh1 counts that element's sites, in the structure's order.", "The formation energy is relative to bcc Mo, fcc Rh and fcc Pt."], "structure": {"cell": {"a": 8.585, "b": 3.85, "c": 8.138, "beta": 108.11}, "sites": [["Mo", "2a", 0, 0, 0], ["Rh", "4i", 0.0008, 0, 0.3302], ["Rh", "4i", 0.335, 0, 0.1107], ["Rh", "4i", 0.3382, 0, 0.4485], ["Pt", "4i", 0.3353, 0, 0.7786]], "relaxed_in": "r²SCAN", "before_relaxation": {"source": "a calculated one from the Alexandria database", "space_group": "C2/m", "cell": {"a": 8.67, "b": 3.887, "c": 8.215, "beta": 108.18}, "sites": [["Mo", "2a", 0, 0, 0], ["Rh", "4i", 0.0008, 0, 0.33], ["Rh", "4i", 0.3345, 0, 0.1105], ["Rh", "4i", 0.3377, 0, 0.4482], ["Pt", "4i", 0.3356, 0, 0.779]]}}, "values": {"formation_energy_eV_per_atom": -0.154, "energy_above_hull_meV_per_atom": 43, "cohesive_energy_eV_per_atom": 5.67, "band_gap_eV": 0.0, "states_at_fermi_level_per_eV_per_atom": 0.99, "unenhanced_sommerfeld_coefficient_mJ_per_K2_per_mol_of_atoms": 2.33, "density_g_per_cm3": 14.34, "volume_Å3_per_atom": 14.2, "magnetic_order": "none", "formation_energy_with_spin_orbit_eV_per_atom": -0.155, "band_gap_with_spin_orbit_eV": 0.0, "states_at_fermi_level_with_spin_orbit_per_eV_per_atom": 0.97, "dimensions_of_bonding": 3, "is_polar": false, "nearest_neighbours_Å": {"Rh–Rh": 2.64, "Mo–Rh": 2.69, "Rh–Pt": 2.69}, "neighbours": {"Mo": "8 Rh (2 at 2.69, 4 at 2.70 and 2 at 2.73 Å) and 4 Pt at 2.71 Å [cuboctahedron]", "Rh1": "1 Mo at 2.69 Å, 3 Pt (2 at 2.69 and 1 at 2.74 Å) and 8 Rh at 2.70 to 2.77 Å [cuboctahedron]", "Rh2": "4 Pt (1 at 2.69, 1 at 2.70 and 2 at 2.73 Å), 3 Mo (2 at 2.70 and 1 at 2.73 Å) and 5 Rh (2 at 2.71, 2 at 2.73 and 1 at 2.74 Å) [cuboctahedron]", "Rh3": "9 Rh at 2.64 to 2.75 Å and 3 Pt (1 at 2.69 and 2 at 2.76 Å) [cuboctahedron]", "Pt": "10 Rh at 2.69 to 2.76 Å and 2 Mo at 2.71 Å [cuboctahedron]"}, "shortest_distances_of_other_pairs_Å": {"Pt–Pt": 3.83, "Mo–Mo": 3.85}, "lowest_mixture_of_other_formulas": [{"formula": "MoRh8", "space_group": "I4/mmm", "share_of_atoms": 0.5, "formation_energy_eV_per_atom": -0.137, "structure_is_from": "OQMD"}, {"formula": "MoRh4Pt4", "space_group": "I4/mmm", "share_of_atoms": 0.5, "formation_energy_eV_per_atom": -0.199, "structure_is_by_analogy": true}], "energy_above_that_mixture_meV_per_atom": 14}, "notes_on_the_results": {"notes": ["The crystal lies 43 meV per atom above another structure of this formula, one from our own calculations in space group Fmm2. That structure has a formation energy of −0.197 eV per atom and 14.2 Å³ per atom, and is listed with 9 atoms in its primitive cell. On its own mesh of k-points, that structure's gap is zero in r²SCAN.", "No lower state came from starting with parallel or opposed spins."]}, "run_times": {"relaxation_and_ground_state": ["The learned potential PET-MAD, first guess at the structure, which DFT may not use (9 atoms): 11 s on 4 vCPUs (Intel Xeon).", "r²SCAN single point, 16 runs (9 atoms): from 10 s (72 k-points, spin-polarised) to 31 s (240 k-points, spin-polarised, light settings) on 4 vCPUs (AMD EPYC), summing to 5.3 min.", "r²SCAN single point, 3 runs: from 11 s (9 atoms, 675 k-points) to 17 s (18 atoms, 120 k-points, spin-polarised, light settings) on 16 vCPUs (AMD EPYC), summing to 42 s.", "r²SCAN relaxation, 2 runs (9 atoms): 11 s (300 k-points, 5 steps) and 16 s (675 k-points, 4 steps) on 16 vCPUs (AMD EPYC).", "r²SCAN single point with band energies (9 atoms, 384 k-points, bands at 548 k-points): 17 s on 16 vCPUs (AMD EPYC).", "r²SCAN single point with density of states (9 atoms, 144 k-points, 1,152-point k-mesh for the density of states): 12 s on 16 vCPUs (AMD EPYC).", "r²SCAN+SOC single point with density of states (9 atoms, 144 k-points, 1,152-point k-mesh for the density of states): 38 s on 16 vCPUs (AMD EPYC).", "Together these used 58 vCPU-minutes."]}}